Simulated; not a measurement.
{"formula": "La3Re2O10", "space_group": "C2/m", "property": "phonon spectrum", "method": {"name": "harmonic phonons by finite displacements in r²SCAN", "program": "The DFT code for the forces and phonopy 4.13 for the dynamical matrices, with our own scripts for the force constants, their interpolation and the sums", "known_error": "In our tests of r²SCAN on magnetic insulators, mostly with a U, the highest optical frequency at Γ, without any longitudinal shift, was typically 1% from the measured one and at worst 35% (17 crystals), and the entropy, which lacks the spins' part, up to 22% too low (4). Those tests had phonopy's usual interpolation, and not this one, which hasn't been tested against measurement. It's least sure for the softest sound waves, which it can make too stiff or too soft, and so for the displacements, above all in layers, chains or molecules."}, "notes": ["The force constants are from frozen waves at 8 distinct wavevectors, on a superlattice that is at least 11 Å across.", "Its magnetic state has less symmetry than its space group, as has any distortion that comes with it, which can split modes, and where it makes two kinds of one named point, the softer is listed.", "The LO–TO splitting is from Born charges and ε∞ found by perturbation theory with PBEsol+U, on the crystal as relaxed in PBEsol+U, with a U of 2.5 eV on Re, so the longitudinal modes and the highest frequency are less sure than the rest.", "The sums over the modes are given whether or not the crystal survives to each temperature, and leave out anharmonicity, thermal expansion and the spins' part.", "An instability between the calculated wavevectors could be missed, as could a weak one to a uniform strain.", "The Debye temperature is that of a Debye spectrum with the same mean frequency, and can lie far from the usual one, which rests on the sound waves.", "Wavevectors q are in the reciprocal axes of the conventional cell.", "The values leave out spin–orbit coupling.", "The remaining notes are on the crystal's structure and ground state.", "r²SCAN can choose the wrong magnetic order, or give one to a crystal that really has none."], "caution": "The crystal's structure or ground state is in some doubt; see the notes after the results.", "structure": {"cell": {"a": 7.898, "b": 7.853, "c": 7.134, "beta": 115.21}, "sites": [["La", "2a", 0, 0, 0], ["La", "4h", 0, 0.2581, 0.5], ["Re", "4i", 0.3659, 0, 0.8257], ["O", "4i", 0.0963, 0, 0.7195], ["O", "4i", 0.3289, 0, 0.5294], ["O", "4i", 0.354, 0, 0.096], ["O", "8j", 0.1336, 0.2648, 0.2122]], "relaxed_in": "r²SCAN", "starting_structure": "a measured one from the Crystallography Open Database"}, "values": {"has_imaginary_modes": false, "highest_frequency_cm-1": 794, "optical_frequencies_at_gamma_cm-1": [72, 95, 95, 109, 112, 113, 126, 132, 134, 157, 170, 179, 198, 236, 239, 257, 259, 266, 270, 302, 306, 341, 348, 364, 379, 415, 428, 455, 468, 475, 489, 502, 526, 541, 564, 602, 628, 630, 633, 636, 648, 794], "frequencies_at_zone_boundary_cm-1": {"q = (1, 0, 0)": [55, 68, 74, 75, 83, 94, 99, 112, 130, 145, 152, 152, 171, 198, 201, 224, 246, 260, 265, 277, 280, 290, 315, 331, 344, 344, 355, 379, 394, 397, 444, 465, 466, 471, 508, 551, 554, 593, 624, 626, 631, 645, 655, 702, 782], "q = (0, 0, 1/2)": [58, 60, 67, 75, 89, 97, 113, 113, 116, 118, 137, 139, 167, 172, 175, 185, 218, 232, 247, 270, 284, 308, 316, 333, 340, 348, 354, 400, 422, 437, 448, 474, 484, 488, 499, 506, 570, 582, 601, 626, 635, 636, 638, 721, 790], "q = (1/2, 1/2, 1/2)": [60, 62, 72, 80, 86, 103, 106, 119, 129, 133, 148, 156, 159, 172, 188, 226, 230, 235, 251, 263, 276, 297, 312, 319, 332, 341, 372, 392, 409, 426, 443, 465, 481, 496, 513, 528, 538, 585, 585, 626, 639, 650, 659, 751, 755], "q = (1, 0, 1/2)": [65, 75, 82, 84, 91, 96, 97, 103, 107, 139, 145, 167, 169, 179, 204, 234, 246, 247, 249, 256, 289, 293, 308, 328, 351, 360, 369, 387, 403, 424, 433, 443, 471, 487, 517, 549, 552, 604, 609, 627, 634, 641, 654, 705, 780], "q = (1/2, 1/2, 0)": [70, 71, 77, 77, 94, 95, 104, 117, 131, 136, 139, 153, 161, 185, 186, 224, 228, 243, 250, 262, 267, 281, 316, 328, 334, 343, 360, 395, 417, 418, 450, 464, 481, 487, 508, 519, 534, 572, 597, 627, 639, 655, 657, 748, 757]}, "dispersion_cm-1": {"(ζ, 0, 0)": {"ζ = 0": [0, 0, 0, 72, 95, 95, 109, 113, 120, 127, 132, 134, 170, 179, 198, 199, 236, 239, 259, 262, 270, 270, 302, 332, 341, 348, 364, 403, 415, 428, 455, 468, 475, 489, 502, 527, 541, 569, 602, 628, 633, 636, 648, 724, 794], "ζ = 1/2*": [57, 62, 85, 89, 91, 95, 100, 104, 119, 129, 135, 161, 170, 176, 192, 224, 235, 247, 256, 273, 273, 279, 316, 330, 344, 345, 356, 398, 414, 421, 434, 451, 479, 487, 507, 530, 540, 580, 606, 629, 639, 639, 665, 709, 784], "ζ = 1": [55, 68, 74, 75, 83, 94, 99, 112, 130, 145, 152, 152, 171, 198, 201, 224, 246, 260, 265, 277, 280, 290, 315, 331, 344, 344, 355, 379, 394, 397, 444, 465, 466, 471, 508, 551, 554, 593, 624, 626, 631, 645, 655, 702, 782]}, "(0, ζ, 0)": {"ζ = 0": [0, 0, 0, 72, 95, 95, 110, 112, 113, 126, 134, 157, 160, 170, 179, 214, 236, 239, 257, 259, 266, 276, 302, 306, 348, 360, 364, 379, 428, 454, 455, 468, 475, 502, 506, 526, 541, 564, 602, 628, 630, 636, 648, 715, 794], "ζ = 1/2*": [47, 49, 79, 87, 89, 106, 107, 116, 129, 129, 146, 149, 164, 174, 188, 215, 245, 246, 254, 267, 270, 285, 308, 323, 330, 345, 361, 379, 414, 424, 460, 465, 469, 500, 500, 532, 546, 576, 609, 621, 633, 640, 654, 743, 767], "ζ = 1": [55, 68, 74, 75, 83, 94, 99, 112, 130, 145, 152, 152, 171, 198, 201, 224, 246, 260, 265, 277, 280, 290, 315, 331, 344, 344, 355, 379, 394, 397, 444, 465, 466, 471, 508, 551, 554, 593, 624, 626, 631, 645, 655, 702, 782]}, "(0, 0, ζ)": {"ζ = 0": [0, 0, 0, 72, 95, 95, 109, 113, 114, 132, 134, 145, 168, 170, 179, 198, 236, 239, 259, 259, 270, 302, 306, 319, 341, 348, 364, 415, 417, 428, 455, 471, 475, 489, 502, 536, 541, 565, 602, 628, 633, 636, 638, 728, 794], "ζ = 1/4*": [35, 39, 54, 70, 91, 97, 106, 110, 118, 132, 136, 147, 157, 171, 182, 192, 226, 234, 252, 265, 280, 307, 308, 323, 341, 350, 358, 409, 424, 426, 451, 474, 479, 494, 494, 516, 564, 572, 601, 627, 634, 636, 639, 723, 793], "ζ = 1/2": [58, 60, 67, 75, 89, 97, 113, 113, 116, 118, 137, 139, 167, 172, 175, 185, 218, 232, 247, 270, 284, 308, 316, 333, 340, 348, 354, 400, 422, 437, 448, 474, 484, 488, 499, 506, 570, 582, 601, 626, 635, 636, 638, 721, 790]}}, "density_of_states": {"bin_width_cm-1": 40, "percent_of_modes": [0, 7, 11, 8, 7, 4, 8, 6, 7, 4, 5, 6, 5, 4, 3, 6, 4, 1, 1, 2]}, "mean_frequency_cm-1": 337, "mean_frequency_by_element_cm-1": {"La": 123, "Re": 207, "O": 427}, "debye_temperature_of_the_mean_frequency_K": 646, "widest_gap_cm-1": 0, "zero_point_energy_meV_per_atom": 62.6, "vibrational_free_energy_meV_per_atom": {"50 K": 62, "100 K": 60, "200 K": 49, "298 K": 31, "600 K": -63, "1000 K": -243}, "vibrational_entropy_J_per_K_mol_atoms": {"50 K": 1.9, "100 K": 6.2, "200 K": 14.7, "298 K": 21.7, "600 K": 36.9, "1000 K": 49.1}, "isochoric_heat_capacity_J_per_K_mol_atoms": {"50 K": 3.9, "100 K": 8.8, "200 K": 15.7, "298 K": 19.5, "600 K": 23.3, "1000 K": 24.3}, "isochoric_specific_heat_at_298_K_J_per_g_K": 0.308, "mean_on_site_force_constant_N_per_m": {"La": 159, "Re": 709, "O": 201}, "rms_displacement_along_one_axis_at_298_K_Å": {"La": 0.079, "Re": 0.059, "O": 0.087}, "rms_displacement_along_one_axis_at_0_K_Å": {"La": 0.035, "Re": 0.026, "O": 0.057}, "rms_displacement_by_axis_at_298_K_Å": {"La": {"a": 0.081, "b": 0.07, "c": 0.079}, "Re": {"a": 0.057, "b": 0.058, "c": 0.061}, "O": {"a": 0.09, "b": 0.086, "c": 0.086}}}, "ground_state": {"method": "r²SCAN", "program": "dft", "energy_above_hull_meV_per_atom": 0, "magnetic_order": "antiferromagnetic"}, "notes_on_the_results": {"notes": ["For the interpolation, each force constant, apart from the dipoles' part, which is summed by Ewald's method, is shared among its pair's periodic images, with weights that fall as the seventh power of their distance, and the shares are then adjusted to meet Born and Huang's conditions of rotational invariance and zero stress. That leaves the modes at the superlattice's own wavevectors as they were calculated.", "The optical frequencies at Γ are without the shift of the longitudinal modes, which takes none above the highest.", "The zone's boundary is listed only where a wave doubles the cell. The softest mode there has 54% of its kinetic energy on La, 36% on Re and 10% on O. La moves furthest.", "The spectrum has no gap wider than 6 cm⁻¹.", "The forces are those of its calculated antiferromagnetic order at 0 K.", "The dispersion's lines are in the reciprocal axes of the conventional cell, and run from Γ up to the wave that doubles the primitive cell. A point with * is interpolated, which is least sure for the lowest branches, and can make a real mode imaginary, or an imaginary one real. At ζ = 0 the longitudinal modes have their shift for that direction. The moments make some equivalent directions unlike. Each line is only one of those, and its indices don't say which.", "The remaining notes are on the crystal's structure and ground state.", "In r²SCAN, a gap as narrow as this crystal's is often half the real one, or less."]}, "run_times": {"this_property": ["r²SCAN single point, 217 runs (spin-polarised): from 40 s (30 atoms, 144 k-points) to 2.2 min (60 atoms, 72 k-points) on 16 vCPUs, summing to 5.0 h.", "PBEsol+U single point, 3 runs (30 atoms, spin-polarised): from 9 s (24 k-points) to 39 s (128 k-points) on 16 vCPUs (AMD EPYC), summing to 75 s.", "PBEsol+U relaxation (30 atoms, 60 k-points, spin-polarised, 7 steps): 33 s on 16 vCPUs (AMD EPYC).", "PBEsol+U single point with band energies, 3 runs (30 atoms, 105 k-points, spin-polarised): from 30 s (bands at 30 k-points) to 61 s (bands at 193 k-points) on 16 vCPUs (AMD EPYC), summing to 2.2 min.", "PBEsol+U DFPT permittivity and Born charges with their ground state (30 atoms, 105 k-points, 192-point k-mesh for the field's response in a reduced basis, spin-polarised): 19 min on 32 vCPUs (AMD EPYC).", "phonopy, phonon spectrum and thermal properties from given force constants (15 atoms): 6 s on 4 vCPUs (AMD EPYC).", "phonopy, phonon spectrum and thermal properties from given force constants (15 atoms): 73 s on 1 vCPU (Intel Xeon).", "phonopy, phonon density of states from given force constants (15 atoms): 28 s on 1 vCPU (Intel Xeon).", "phonopy, phonon dispersion from given force constants (15 atoms): 1 s on 1 vCPU (Intel Xeon).", "Together these used 92 vCPU-hours."]}}